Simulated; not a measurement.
{"formula": "Li2MgPt2Si2", "space_group": "R-3m", "property": "band gap", "method": {"name": "HSE06, without phonons or spin–orbit coupling", "program": "dft", "known_error": "In our tests HSE06 closed several narrow gaps, of up to 0.3 eV, and an optical one of 0.75 eV. A zero can also be false where the real crystal has a lower symmetry."}, "structure": {"cell": {"a": 4.179, "c": 20.975}, "sites": [["Li", "6c", 0, 0, 0.1374], ["Mg", "3a", 0, 0, 0], ["Pt", "6c", 0, 0, 0.2661], ["Si", "6c", 0, 0, 0.4065]], "relaxed_in": "r²SCAN", "starting_structure": "a calculated one from the Alexandria database"}, "values": {"band_gap_eV": 0.0, "band_gap_with_spin_orbit_eV": null}, "ground_state": {"method": "r²SCAN", "program": "dft", "energy_above_hull_meV_per_atom": 11, "band_gap_eV": 0.0, "band_gap_with_spin_orbit_eV": 0.0, "magnetic_order": "none"}, "notes_on_the_results": {"notes": ["HSE06 with spin–orbit coupling wasn't run, since so plain a metal would have no gap with it either."]}, "run_times": {"this_property": ["HSE06 single point with band energies (7 atoms, 196 k-points, bands at 7 k-points): 11 s on 16 vCPUs (AMD EPYC)."]}}